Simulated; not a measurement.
{"formula": "Na2Mg(CO3)2", "space_group": "R-3", "property": "the elastic constants, and the bulk, shear and Young's moduli", "method": {"name": "small strains, starting from the crystal as relaxed in r²SCAN", "program": "our DFT code", "run_in": "r²SCAN", "as_run": ["Our DFT code strained the relaxed crystal, in r²SCAN."], "by_quantity": ["bulk modulus: r²SCAN, Hill's mean"], "in_general": "The cell is strained slightly along each independent direction, its atoms are relaxed, and the elastic constants are read from the stresses, in the ground state's own method and magnetic order. The moduli are Hill's means for a dense polycrystal at 0 K. They say how a perfect crystal gives at first, and nothing of when it yields or breaks. Our DFT code, VASP or ABINIT gives the forces and stresses, and our own scripts fit the constants to them. Outside our DFT code they also relax the atoms, and they correct VASP's stress for its cutoff."}, "notes": ["Our DFT code strained the relaxed crystal, in r²SCAN."], "caution": "Some of these results are doubtful; see the notes after them.", "structure": {"cell": {"a": 4.929, "c": 16.25}, "sites": [["Na", "6c", 0, 0, 0.1979], ["Mg", "3a", 0, 0, 0], ["C", "6c", 0, 0, 0.4097], ["O", "18f", 0.0432, 0.451, 0.2556]], "relaxed_in": "r²SCAN", "starting_structure": "a measured one from the Crystallography Open Database"}, "values": {"bulk_modulus_in_GPa": 76, "shear_modulus_in_GPa": 41, "Young's_modulus_in_GPa": 105}, "notes_on_the_results": {"notes": ["Elastic constants in GPa (atoms relaxed under strains of about 1%, x along a and y in the plane of a and b): C₁₁ = 186, C₁₂ = 49.2, C₁₃ = 34.0, C₃₃ = 108, C₄₄ = 25.3, C₁₄ = −12.9, C₁₅ = 5.8.", "A polycrystal, by Hill's mean: bulk modulus 76.2 GPa, shear modulus 41.5 GPa, Young's modulus 105 GPa, Poisson's ratio 0.27. The crystal is so anisotropic that the mean is only a rough guide, since Reuss's and Voigt's bounds put the shear modulus between 35.0 and 48.0 GPa."]}, "run_times": {"this_calculation": ["Our DFT code, r²SCAN relaxation in a fixed cell for the elastic constants, 5 runs (11 atoms, 196 k-points): from 10 s (4 steps) to 18 s (6 steps) on 16 vCPUs (AMD EPYC), summing to 66 s."]}}